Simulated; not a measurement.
{"formula": "Tl2CaO4", "space_group": "Cmcm", "property": "refractive index and optical absorption", "method": {"name": "r²SCAN by independent particles, moved to HSE06's gap, without excitons, local fields, phonons or spin–orbit coupling", "program": "dft", "known_error": "In our tests on 54 crystals with direct gaps over 1.2 eV, it missed the refractive index measured below the gap by 3% on average, while Abbe numbers were about a quarter too high, and absorption near the edge was often only half the measured."}, "notes": ["The onsets share the error of HSE06's gap. In our tests on 150 semiconductors to which it gave 1 to 4 eV, HSE06 missed the measured gap by 0.3 eV on average, and was up to about 1 eV too narrow in ionic ones."], "caution": "Some of these results are doubtful; see the notes after them.", "values": {"refractive_index_at_long_wavelengths": 2.34, "electronic_permittivity": 5.49, "refractive_index_at_589_nm": 2.65, "refractive_index_at_589_nm_by_polarisation": {"along a": 2.56, "along b": 2.58, "along c": 2.8}, "birefringence_at_long_wavelengths": 0.08, "birefringence_at_589_nm": 0.233, "abbe_number": null, "onset_of_direct_absorption_at_1_per_μm_eV": 2.01, "onset_above_band_gap_eV": 0.98, "onset_of_direct_absorption_at_10_per_μm_eV": 2.8, "direct_absorption_at_589_nm_per_μm": 2.5, "efficiency_of_an_ideal_solar_cell_0.5_μm_thick_by_direct_absorption_percent": 10.4}, "structure": {"cell": {"a": 3.335, "b": 11.074, "c": 10.51}, "sites": [["Tl", "8f", 0, 0.3655, 0.072], ["Ca", "4c", 0, 0.1089, 0.25], ["O", "4a", 0, 0, 0], ["O", "4c", 0, 0.4619, 0.25], ["O", "8f", 0, 0.2804, 0.617]], "relaxed_in": "r²SCAN", "starting_structure": "a measured one from the Crystallography Open Database"}, "ground_state": {"method": "r²SCAN", "program": "dft", "energy_above_hull_meV_per_atom": 0, "magnetic_order": "none"}, "notes_on_the_results": {"notes": ["Every transition is moved up by 0.73 eV, which makes the least direct gap 1.32 eV, as in HSE06. The band gap in HSE06 is 1.03 eV, and without phonons nothing is absorbed between the two.", "The transition across r²SCAN's least direct gap, at Γ, is forbidden or nearly so: its Kane energy 2|p|²/m is under 0.01 eV. The first transition at that point whose mean Kane energy is 1 eV or more lies 0.70 eV higher.", "Direct absorption that is under 1 per μm, but can still matter in a thick piece, begins at the least direct gap of 1.32 eV.", "Some polarisation reaches 1 per μm at 1.89 eV, and at 2.16 eV all of them do, a spread of 0.27 eV. By axis, it is first reached at 1.89 eV along a, 2.16 eV along b and 2.02 eV along c.", "Up to 8 eV, the mean ε₂, smoothed, has peaks of 5.4 at 5.5 eV and 5.3 at 7.3 eV.", "Light of 589 nm lies above the direct gap, so the index there is the real part of a complex one, which we haven't tested and which can change fast with the wavelength. The mean index rises by 0.0460 from 656 to 486 nm, for an Abbe number of 35.8, which doesn't count, since the crystal absorbs at or near those wavelengths.", "Sunlight (AM1.5G) offers 46.6 mA/cm² above the band gap of 1.03 eV, of which a film 500 nm thick on a mirror, with no reflection at its front, absorbs 15.9 by direct transitions. With only the radiative loss of a perfect absorber with that gap, a film's efficiency would be 10.4%. That is as uncertain as the absorption near the edge.", "The shift exceeds the gap that it corrects, so the strength of the absorption near the edge is uncertain. If p, d or f levels of Tl form a band edge, spin–orbit coupling mixes them, which can brighten a weak or forbidden transition, though not one that parity forbids, and can shrink the spread between polarisations.", "The remaining notes are on the crystal's structure and ground state.", "In r²SCAN, a gap as narrow as this crystal's is often half the real one, or less."]}, "run_times": {"this_property": ["HSE06 single point with band energies (14 atoms, 96 k-points, bands at 1 k-point): 29 s on 16 vCPUs (AMD EPYC).", "r²SCAN single point with independent-particle optics, 2 runs (14 atoms, 192 k-points): 20 s (1 k-point for the optics, 29 empty bands) and 7.0 min (53 empty bands) on 4 vCPUs (AMD EPYC).", "Together these used 37 vCPU-minutes."]}}